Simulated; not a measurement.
{"formula": "UCoAl4", "space_group": "P-62m", "property": "optical response and colour of a metal", "method": {"name": "r²SCAN", "program": "dft", "known_error": "In our tests on 21 metals, its reflectance near 633 nm missed the measured one by 4 percentage points in the median, but by 19 to 28 in copper, TiN and AuAl₂, and in an earlier test by 38 in VN."}, "notes": ["The spectrum is that of independent particles, without local fields or spin–orbit coupling. The free electrons' damping isn't calculated, but taken as 0.1 eV. The transitions between bands are smeared by 0.1 eV, and their lifetimes, which would smooth peaks and dips, are left out.", "A reflectance is a flat surface's at normal incidence, and the colour is that of its mirror reflection in daylight. They and ε are means over polarisations. The film is free-standing and has that mean ε, and the sunlight is AM1.5G. The sphere is far smaller than the wavelength, and a value for a range is a mean over photon energy. The dip is the lowest clear local minimum from 390 to 750 nm, and its place is only rough.", "These are the figures of the magnetic order that is given, and can change much with that order. The plasma energy and colour can be far off if the moments are false. Correlation, which makes the electrons of a narrow f band heavier, is left out, so the real plasma energies are probably lower. r²SCAN misplaces the f levels of uranium, so the transitions from or to them are unreliable.", "The lowest plasmon is taken as the first energy at which ε₁ rises through zero with an ε₂ under 2, or under 5 if that zero is sharp. The strongest peak of energy loss can lie far higher. Over 8 eV ε₁ often grazes zero, so the plasmon can be many eV wide, and another zero could have counted. Its energy hasn't been tested against measurement.", "The remaining notes are on the crystal's structure and ground state.", "r²SCAN puts the magnetic metals Cr, Fe and Co too low in energy beside many of their compounds, so one that has been made can seem unstable, most of all where that element is among its competing phases.", "A partly filled 5f shell has several states in r²SCAN, and a calculation can end in one that is up to 0.1 eV per atom above the lowest, with another gap and another ranking of the magnetic orders. In our tests, r²SCAN's volumes for metals with moments on uranium ran from 4% too small to 7% too large.", "DFT can miss strong correlation in the 5f bands of uranium, so the real states at the Fermi level may be quite different.", "r²SCAN can give a metal moments that are too large, or that the real one lacks, and can choose the wrong order."], "caution": "The crystal's structure or ground state is in some doubt; see the notes after the results.", "values": {"unscreened_plasma_energy_of_free_electrons_eV": 1.57, "least_unscreened_plasma_energy_over_polarisations_eV": 1.47, "polarisation_of_plasmon_and_onset": "along c", "lowest_plasmon_eV": 16.03, "interband_onset_eV": null, "reflectance_percent": {"450 nm": 52, "550 nm": 56, "633 nm": 59, "650 nm": 59}, "permittivity_at_633_nm": {"ε1": -0.95, "ε2": 26}, "dip_in_reflectance": {"wavelength_nm": 430, "reflectance_percent": 52}, "interband_ε2": {"0.5 eV": 76, "0.75 eV": 67, "1 eV": 52, "1.25 eV": 42, "1.5 eV": 36, "2 eV": 26, "3 eV": 18, "5 eV": 9.4}, "plasmonic_quality_−ε1/ε2_at_633_nm": 0.04, "colour_CIELAB": {"L*": 80, "a*": 1, "b*": 4, "C*": 4}, "sunlight_absorbed_by_an_opaque_piece_percent": 40, "daylight_through_a_10_nm_film_percent": 19, "width_of_hyperbolic_range_eV": 0.0, "absorption_of_a_small_sphere_in_water_um2_per_um3": {"400 to 700 nm": 12, "700 to 1350 nm": 3.8}, "mean_interband_ε2_from_800_to_2500_nm": 53}, "structure": {"cell": {"a": 9.13, "c": 4.103}, "sites": [["U", "3f", 0.4062, 0, 0], ["Co", "1a", 0, 0, 0], ["Co", "2c", "1/3", "2/3", 0], ["Al", "3f", 0.7446, 0, 0], ["Al", "3g", 0.1663, 0, 0.5], ["Al", "6k", 0.1845, 0.7039, 0.5]], "relaxed_in": "r²SCAN", "starting_structure": "a measured one from the Crystallography Open Database"}, "ground_state": {"method": "r²SCAN", "program": "dft", "energy_above_hull_meV_per_atom": 25, "magnetic_order": "antiferromagnetic"}, "notes_on_the_results": {"notes": ["The free electrons' plasma energy is 1.57 eV (1.5 across c and 1.8 along c). The plasmon is given for light polarised along c, where the crystal conducts best. That polarisation's ε₁ first rises through zero at 2.71 eV, but with an ε₂ of 18 that is too damped to count as a plasmon. The lowest zero that is sharp, or has little loss, is the plasmon at 16.03 eV.", "For light polarised along c, the ε₂ of the transitions between bands is already over 1 at 0.3 eV, the lowest energy that is looked at, so no onset is given. A clear window, in which it stays under 1 just above the plasmon, is looked for only where the plasmon lies under 5 eV.", "At 633 nm, by axis, ε is 1.2 + 26i across c and −5.2 + 28i along c. Depending on the polarisation, it reflects 57% across c and 62% along c, a contrast of 5 points.", "The absorption of a small sphere of it in water has no strong, clear peak between 0.5 and 5 eV, but rises to 57 μm² per μm³ by 5 eV. The sphere's plasmon needs ε₁ near −3.5 and a small ε₂.", "From 1.81 eV to 2.31 eV, ε₁ is negative for one polarisation and positive for another, and that is the widest of several such stretches. But to count as hyperbolic it has to be larger in size than ε₂ in both, and no such range is 0.05 eV wide. Within that stretch it comes nearest at 1.88 eV, where ε is 1.5 + 26i across c and −3.3 + 30i along c.", "The remaining notes are on the crystal's structure and ground state.", "The ground state's moments on uranium are the spins alone, without the orbital moments that spin–orbit coupling brings. The real moments on uranium, and their order, may be quite different, and in many such metals they vanish."]}, "run_times": {"this_property": ["r²SCAN single point with independent-particle optics (36 atoms, 6×6×6 k-mesh, 278 empty bands, spin-polarised): 3.5 h on 16 vCPUs (AMD EPYC)."]}}